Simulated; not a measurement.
{"series": "Crystals of M2(C11H23NO3)2(Me)2 (C11H23NO3 is COCCN(CC(C)(C)[O-])CC(C)(C)[O-]; Me is [CH3-])", "what_changes": "the metal M, or the crystal's form", "about": "These values are gathered from the members' own records, and the series may have further members that aren't given here. A pair of members is compared in the methods that have both. The methods disagree on it if two put it in opposite orders, each by more than any stated margin, and it's otherwise too close to tell if one is within that margin. Signs are counted likewise. A percentage is null where the mean size is within the margin. Agreement between methods doesn't show that they're right.", "quantities": [{"quantity": "the static energy of sublimation, in kJ/mol", "methods_and_checks": ["Plane-wave PAW DFT in VASP 6.6.1, at 520 eV, without spin–orbit coupling. rev-vdW-DF2 relaxed the crystal, with its cell and in its starting symmetry unless a mode at Γ proved clearly unstable, and the free molecule. r²SCAN-D4, r²SCAN+rVV10 and, in all but the dearest crystals, PBE0-D4 are single points on those structures. The compound is taken to stay this crystal and to evaporate whole: melting, other crystal forms, the loss of a ligand and decomposition weren't calculated, so a value doesn't show that it can be sublimed. In a check against measurements, rev-vdW-DF2 met our marks for enthalpies and temperatures, but missed our mark for changes between like compounds. They're mostly halides, carbonyls, cyclopentadienyls and β-diketonates, with no amide or alkoxide. Some vibrations, single points and gases' shapes were redone after its first scores. On 69 measured crystals the enthalpy's mean error was 13% in rev-vdW-DF2, 13% in r²SCAN-D4, 19% in r²SCAN+rVV10 and 11% in PBE0-D4, with biases of +8%, +3%, +17% and +3%. Part of that is the measurements', as two of one compound differ by 13% on average, in the 39 that have several. In rev-vdW-DF2 the change between 92 like pairs was off by 14 kJ/mol (81% of its mean size), with the right sign in 40 of the 53 changes of 10 kJ/mol or more. On 29, the kelvins at which a measured pressure is reached were off by 8%, 12%, 8% and 12%, in that order of methods, and the pressures by a mean 1.0, 1.6, 1.0 and 1.7 powers of ten. For the 16 metal-organics, hypothetical packings included, log10 of the calculated pressure over the measured one averaged +1.2, +1.9, +0.1 and +2.4, and 9 M(acac)3's entropies of sublimation were 12 to 20% too high, which r²SCAN+rVV10's high enthalpies offset. Hypothetical packings were off by 24% in 25 enthalpies and 15% in 6 temperatures, in rev-vdW-DF2. The worst temperature, ZrBr4's, was off by -44%."], "members": [{"member": "Al2(C11H23NO3)2(Me)2 in P-1, COD 4083482", "rev-vdW-DF2": 193.3, "r²SCAN-D4": 172.9, "r²SCAN+rVV10": 204.7, "PBE0-D4": 156.4}, {"member": "Ga2(C11H23NO3)2(Me)2 in P-1, hypothetical, packed as its analogue in COD 4083482", "rev-vdW-DF2": 195.5, "r²SCAN-D4": 179.5, "r²SCAN+rVV10": 209.2, "PBE0-D4": 164.8}], "agreement": {"margin": 2.0, "all methods": {"on_each_member's_sign": {"agree": 2, "disagree": 0}, "on_each_pair's_order": {"agree": 1, "disagree": 0}}, "r²SCAN-D4 against rev-vdW-DF2": {"on_each_member's_sign": {"agree": 2, "disagree": 0}, "on_each_pair's_order": {"agree": 1, "disagree": 0}, "mean_difference": -18.2, "mean_absolute_difference_as_percent_of_the_mean_size": 9.4, "mean_absolute_difference_in_changes_between_members_as_percent_of_their_mean_size": 200.0}, "r²SCAN+rVV10 against rev-vdW-DF2": {"on_each_member's_sign": {"agree": 2, "disagree": 0}, "on_each_pair's_order": {"agree": 1, "disagree": 0}, "mean_difference": 12.5, "mean_absolute_difference_as_percent_of_the_mean_size": 6.5, "mean_absolute_difference_in_changes_between_members_as_percent_of_their_mean_size": 104.5}, "PBE0-D4 against rev-vdW-DF2": {"on_each_member's_sign": {"agree": 2, "disagree": 0}, "on_each_pair's_order": {"agree": 1, "disagree": 0}, "mean_difference": -33.8, "mean_absolute_difference_as_percent_of_the_mean_size": 17.4, "mean_absolute_difference_in_changes_between_members_as_percent_of_their_mean_size": 281.8}}}, {"quantity": "the temperature at which the crystal's vapour pressure is 133 Pa, in K", "methods_and_checks": ["Plane-wave PAW DFT in VASP 6.6.1, at 520 eV, without spin–orbit coupling. rev-vdW-DF2 relaxed the crystal, with its cell and in its starting symmetry unless a mode at Γ proved clearly unstable, and the free molecule. r²SCAN-D4, r²SCAN+rVV10 and, in all but the dearest crystals, PBE0-D4 are single points on those structures. The compound is taken to stay this crystal and to evaporate whole: melting, other crystal forms, the loss of a ligand and decomposition weren't calculated, so a value doesn't show that it can be sublimed. Every method shares rev-vdW-DF2's harmonic vibrations. The crystal has no thermal expansion or disorder, which overstates the entropy of sublimation and the pressure. The gas is ideal, with one conformer and any mirror image. Above its melting point the real pressure is the liquid's, which is lower. In a check against measurements, rev-vdW-DF2 met our marks for enthalpies and temperatures, but missed our mark for changes between like compounds. They're mostly halides, carbonyls, cyclopentadienyls and β-diketonates, with no amide or alkoxide. Some vibrations, single points and gases' shapes were redone after its first scores. On 69 measured crystals the enthalpy's mean error was 13% in rev-vdW-DF2, 13% in r²SCAN-D4, 19% in r²SCAN+rVV10 and 11% in PBE0-D4, with biases of +8%, +3%, +17% and +3%. Part of that is the measurements', as two of one compound differ by 13% on average, in the 39 that have several. In rev-vdW-DF2 the change between 92 like pairs was off by 14 kJ/mol (81% of its mean size), with the right sign in 40 of the 53 changes of 10 kJ/mol or more. On 29, the kelvins at which a measured pressure is reached were off by 8%, 12%, 8% and 12%, in that order of methods, and the pressures by a mean 1.0, 1.6, 1.0 and 1.7 powers of ten. For the 16 metal-organics, hypothetical packings included, log10 of the calculated pressure over the measured one averaged +1.2, +1.9, +0.1 and +2.4, and 9 M(acac)3's entropies of sublimation were 12 to 20% too high, which r²SCAN+rVV10's high enthalpies offset. Hypothetical packings were off by 24% in 25 enthalpies and 15% in 6 temperatures, in rev-vdW-DF2. The worst temperature, ZrBr4's, was off by -44%."], "members": [{"member": "Al2(C11H23NO3)2(Me)2 in P-1, COD 4083482", "rev-vdW-DF2": 526.0, "r²SCAN-D4": 468.0, "r²SCAN+rVV10": 559.0, "PBE0-D4": 421.0}, {"member": "Ga2(C11H23NO3)2(Me)2 in P-1, hypothetical, packed as its analogue in COD 4083482", "rev-vdW-DF2": 506.0, "r²SCAN-D4": 478.0, "r²SCAN+rVV10": 555.0, "PBE0-D4": 438.0}], "agreement": {"margin": 5.0, "all methods": {"on_each_member's_sign": {"agree": 2, "disagree": 0}, "on_each_pair's_order": {"agree": 0, "disagree": 1}}, "r²SCAN-D4 against rev-vdW-DF2": {"on_each_member's_sign": {"agree": 2, "disagree": 0}, "on_each_pair's_order": {"agree": 0, "disagree": 1}, "mean_difference": -43.0, "mean_absolute_difference_as_percent_of_the_mean_size": 8.3, "mean_absolute_difference_in_changes_between_members_as_percent_of_their_mean_size": 150.0}, "r²SCAN+rVV10 against rev-vdW-DF2": {"on_each_member's_sign": {"agree": 2, "disagree": 0}, "on_each_pair's_order": {"agree": 0, "disagree": 0, "too_close_to_tell": 1}, "mean_difference": 41.0, "mean_absolute_difference_as_percent_of_the_mean_size": 7.9, "mean_absolute_difference_in_changes_between_members_as_percent_of_their_mean_size": 80.0}, "PBE0-D4 against rev-vdW-DF2": {"on_each_member's_sign": {"agree": 2, "disagree": 0}, "on_each_pair's_order": {"agree": 0, "disagree": 1}, "mean_difference": -86.5, "mean_absolute_difference_as_percent_of_the_mean_size": 16.8, "mean_absolute_difference_in_changes_between_members_as_percent_of_their_mean_size": 185.0}}}]}